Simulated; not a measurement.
{"formula": "Pr3Mn2Sb3O14", "space_group": "R-3m", "property": "Mössbauer parameters", "of": {"nucleus": "121Sb"}, "method": {"name": "r²SCAN", "program": "our DFT code", "known_error": "In our tests its isomer shifts missed 16 measured ones by 0.5 mm/s on average, and its quadrupole couplings missed 83 measured ones of various elements, three of them Sb's, by 10% in the median."}, "notes": ["Those differ slightly, which adds to the error of any difference between the runs, and can by itself fail a check.", "The parameters are for atoms at rest. Velocities are for the γ ray of 37.13 keV. They are calculated without the U, on the structure and in the magnetic order that r²SCAN+U gave. The coupling is eQVzz, for the ground level's tabulated quadrupole moment Q of −543 mb (Stone, IAEA, INDC(NDS)-0833, 2021).", "The hyperfine field rests on the calculated magnetic order, leaves out its orbital and dipolar parts, and isn't given as a value. At Sb in Pd₂MnSb it was 15% too large (Phys. Rev. C 13, OSTI 7362589).", "The isomer shift is against InSb, from the density at the nucleus by a straight line that is fitted to the measured shifts of 16 sites. In our tests that line put InSb itself at +0.47 mm/s, and not at zero. How well it ranks similar crystals hasn't been tested. Any hyperfine field from the 4f moments of Pr is left out.", "Spin–orbit coupling is left out, which can move the gradients at and beside Sb. In our tests it moved some heavy elements' by next to nothing, and Bi's in Bi₂Se₃ by over half.", "The gradients are those of the magnetic state, whose order, uneven filling of the orbitals or slight distortion can give a site a gradient or an asymmetry that the structure's symmetry forbids.", "The remaining notes are on the crystal's structure and ground state.", "Pr is calculated as trivalent, with its 4f electrons held in the core, so their moment and levels are left out. Its PAW file is pslibrary's, regenerated with an added f projector that was set by agreement with VASP.", "Pr's filled 4f level can really lie above the anions' bands, and narrow the gap greatly.", "In our tests on oxides of divalent Mn or Ni, the gap in r²SCAN with a U was mostly too narrow, by up to 1.8 eV.", "The ground state's values with spin–orbit coupling are our DFT code's without it, plus the changes that VASP finds in r²SCAN+U, since our DFT code can't add it with our PAW files that hold 4f electrons in the core.", "r²SCAN+U can choose the wrong magnetic order, or give one to a crystal that really has none."], "caution": "The crystal's structure or ground state is in some doubt; see the notes after the results.", "structure": {"cell": {"a": 7.544, "c": 17.688}, "sites": [["Pr", "9d", 0.5, 0, 0.5], ["Mn", "3a", 0, 0, 0], ["Mn", "3b", 0, 0, 0.5], ["Sb", "9e", 0.5, 0, 0], ["O", "6c", 0, 0, 0.1133], ["O", "18h", 0.1314, 0.8686, 0.686], ["O", "18h", 0.1477, 0.8523, 0.4422]], "relaxed_in": "r²SCAN+U (U = 1.7 eV on Mn)", "starting_structure": "a calculated one from the Materials Project"}, "values": {"sites": {"Sb": {"isomer_shift_mm_per_s": 7.86, "quadrupole_coupling_mm_per_s": 6.76, "Vzz_1e21_V_per_m2": -15.4, "asymmetry": 0.03, "Vzz_axis": "along c (towards a neighbouring O)", "contact_hyperfine_field_T": null}}}, "ground_state": {"method": "r²SCAN+U", "program": "our DFT code", "energy_above_hull_meV_per_atom": 0, "magnetic_order_without_4f_moments": "ferrimagnetic", "kind_of_order_is_decided_in_this_method": false}, "notes_on_the_results": {"notes": ["At Sb the calculation gives a contact hyperfine field of +19.9 T, counted as positive along the crystal's net spin moment.", "By Löwdin's projections, Sb's valence shell holds 0.99 s and 1.78 p electrons, of which the p orbital along the axis of Vzz holds 0.59 electrons, and the two across it 0.59 each on average. These counts move charge from anions to cations, so they compare only between sites with like neighbours, and to about 0.03 electron. In our tests an imbalance of under 0.2 electron followed the gradient poorly. In a few test crystals an s electron was worth about −19 mm/s of shift, and a p electron +1.", "The remaining notes are on the crystal's structure and ground state.", "The magnetic order is undecided, since the lowest states are too close to rank with confidence."]}, "run_times": {"this_property": ["Our DFT code, r²SCAN single point (22 atoms, 50 k-points, spin-polarised): 20 s on 4 vCPUs (AMD EPYC).", "Our DFT code, r²SCAN single point (22 atoms, 5×5×5 k-mesh, spin-polarised): 12 s on 16 vCPUs (AMD EPYC).", "Our DFT code, r²SCAN single point with electric field gradients (22 atoms, 5×5×5 k-mesh, spin-polarised): 17 s on 16 vCPUs (AMD EPYC).", "Our DFT code, r²SCAN single point (22 atoms, 5×5×5 k-mesh, spin-polarised): 23 s on 16 vCPUs (AMD EPYC).", "Together these used 15 vCPU-minutes."]}}